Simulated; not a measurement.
{"formula": "Li2O", "space_group": "Fm-3m", "property": "point defect", "of": {"defect": "Cu on Li's site"}, "method": {"name": "HSE06 supercell at one k-point, with the atoms held where r²SCAN left them after a search in PBEsol, and corrected for its size", "program": "VASP 6.6.1, with our DFT code for the band gap and the permittivities, and pydefect 0.10.1 for the correction", "known_error": "This sort of defect wasn't checked systematically, but donors' levels deeper than 0.1 eV were 0.3 eV from measured ones on average, and anion vacancies' 0.5 eV."}, "notes": ["Where Cu has a partly filled d or f shell, its levels are less sure, since its structures and spins are r²SCAN's, and a hybrid too can misplace such a shell.", "An electron that might trap itself beside it wasn't sought. Only the nearest neighbours are listed, so longer bonds may be left out.", "The remaining notes are on the crystal's structure and ground state.", "The gap in r²SCAN is typically 20 to 30% too narrow, by our tests."], "caution": "Some of these results are doubtful; see the notes after them.", "values": {"host_band_gap_eV": 6.66, "stable_charges": [1, 0], "transition_levels": [{"charges": "+1/0", "above_valence_band_eV": 1.81, "below_conduction_band_eV": 4.84}]}, "structure": {"cell": {"a": 4.573}, "sites": [["Li", "8c", 0.25, 0.25, 0.25], ["O", "4a", 0, 0, 0]], "relaxed_in": "r²SCAN", "starting_structure": "a measured one from the Crystallography Open Database"}, "ground_state": {"method": "r²SCAN", "program": "our DFT code", "energy_above_hull_meV_per_atom": 0, "magnetic_order": "none"}, "notes_on_the_results": {"notes": ["Charges from +2 to −2 were calculated, in a supercell of 81 atoms whose images lie 9.7 Å apart. There, at one mean-value k-point, away from Γ, VASP relaxed 15 defect structures with PBEsol, and then, with r²SCAN, the best at each charge that the defect held. A relaxation stops, often at its first step in the second functional, once it is predicted to gain under 4 meV more in the first or 8 meV in the second, and that gain is counted. One that runs out of steps may have up to 50 meV left. The size correction (after Kumagai and Oba) uses a static permittivity of 7.0.", "VASP then ran HSE06 on four of the defect's structures and on the perfect cell, with the atoms held. Those are the states that were stable in r²SCAN or might become so, and the hybrid hasn't tested any other charge. The valence-band top is the perfect cell's highest level, moved by r²SCAN's step from its k-point to the true top, and the gap of 6.7 eV is HSE06's by our DFT code.", "As the Fermi level rises through the gap, the defect's charge goes from +1 to 0. (+1/0) lies 1.81 eV above the valence-band top and 4.84 eV below the conduction-band bottom. No negative state was found to be stable in the gap (though the crossing (0/−1) lies only 0.09 eV inside the conduction band).", "Counting from the valence-band top, the study from r²SCAN's energies, in the same gap, has (+2/+1) at 0.24 eV; (+1/0) at 1.85 eV; (0/−1) at 6.64 eV.", "At a charge of 0, it has 4 O at 2.06 Å and 6 Li at 2.32 Å, where Li had 4 O at 1.98 Å and 6 Li at 2.29 Å. At a charge of +1, with one unpaired electron and 73% of the atoms' spin on one Cu, it has 4 O at 1.94 to 2.04 Å and 6 Li at 2.37 to 2.43 Å, where Li had 4 O at 1.98 Å and 6 Li at 2.29 Å.", "HSE06 often makes so wide a gap too narrow, by a few tenths of an eV or, in the widest, by over 2 eV, so levels may lie further from one edge or both than is given, and one just inside the true gap may be missed."]}, "run_times": {"this_property": ["Our DFT code, r²SCAN single point (3 atoms, 7×7×7 k-mesh): 1 s on 4 vCPUs (AMD EPYC).", "Our DFT code, HSE06 single point with band energies (3 atoms, 6×6×6 k-mesh, bands at 1 k-point): 3 s on 16 vCPUs (Intel Xeon).", "Our DFT code, r²SCAN single point with band energies (3 atoms, 9×9×9 k-mesh, bands at 4 k-points): 1 s on 4 vCPUs (AMD EPYC).", "Our DFT code, r²SCAN DFPT Γ-point phonons, permittivity and Born charges with their ground state (3 atoms, 7×7×7 k-mesh): 3 s on 4 vCPUs (AMD EPYC).", "pydefect, finite-size charge corrections, 21 runs: 2 to 3 s each on 4 vCPUs, summing to 50 s.", "Its runs, timed or not, include those on the perfect crystal, and the semilocal search for the defect's structures."]}}